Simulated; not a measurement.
{"material": "amorphous SiO₂/largely crystalline HfO₂ with an oxide layer of 50% La and 50% Sm", "family": "dipole layers between amorphous silica and largely crystalline hafnia", "design": {"dopant": "La", "codopant": "Sm", "share": 50}, "added_cations_1e14_per_cm2": {"La": 3.63, "Sm": 3.63}, "method": "Learned potentials made this structure. NEP89 quenched the two films, and PET-MAD relaxed them, and then, with every mass set to 25 u, melted the middle of the stack at 5000 K, held it at 3200 K for 4.5 ps, cooled it to 1400 K in 9 ps and then to 100 K, and relaxed it. r²SCAN in our DFT code at 500 eV (PAW, Γ point, dipole correction) then relaxed it for up to 12 steps, towards 0.12 eV/Å. Atoms tagged 0 stayed where the potentials put them, and those tagged 2 moved as one body. The undoped stacks' and crystalline oxides' values were calculated beforehand in our DFT code, with the same PAW files. A threshold shift is the vacuum step of a blank, which is the same stack with a layer of HfO₂, less this stack's. The learned potential is poor for open 4f shells, so it melted Y in place of Sm, and only the DFT relaxation tells the two apart. There Sm is trivalent, with its 4f electrons held in the core, so their levels are left out of the gap.", "check_against_measurements": "This method missed its check: for six elements, differences between mean shifts were 0.32 V off, where 0.25 was allowed and predicting no change gives 0.44. That supports a large change's direction, and not its size. The other quantities are unchecked. No measured shift was compared for Sm.", "limits": "There is no silicon channel, gate metal or fixed charge, and the layer was put at the interface by hand. The potentials have no explicit long-range electrostatics. PET-MAD's energies favour large dipoles more than r²SCAN's do, so it probably exaggerates differences between layers. The slab's free faces can set its gap. The melt's height is fixed by an assumed volume for each oxide, which the added thickness mostly repeats.", "note": "This is one small glass. Its step scatters from glass to glass by 0.6 to 1.2 V, depending on the layer, so only the mean of many is a prediction. A state's shares are as our DFT code divides it among the atoms, and another division would give other shares.", "caution": "Some of these results are doubtful; see the notes after them.", "zero_of_the_shifts": "The blank only adds HfO₂ to HfO₂, which should shift nothing, yet its vacuum step lies 0.26 ± 0.05 V from that of the stack with no layer, for an unknown cause. So the zero of these shifts is unsure by about that much, and those from the blank were mostly more negative than the measured ones.", "threshold_shift_of_all_cells_V": {"mean": -0.546, "standard_error": 0.072, "cells": 128, "mean_from_the_stack_with_no_layer": -0.282}, "r2SCAN": {"vacuum_step_hafnia_less_silica_eV": -1.596, "slab_gap_eV": 4.101, "highest_filled_state_shares": {"O": 0.94, "Si": 0.0, "Hf": 0.04, "La": 0.0, "Sm": 0.01}, "lowest_empty_state_shares": {"O": 0.49, "Si": 0.01, "Hf": 0.46, "La": 0.03, "Sm": 0.02}, "threshold_shift_V": -0.064, "largest_force_left_eV_per_angstrom": 0.926, "dopants": {"La": {"effective_coordination_number": 5.02, "oxygen_bond_angstrom": 2.371, "share_of_its_oxygens_on_Si": 0.26, "share_of_its_oxygens_on_Hf": 0.68}, "Sm": {"effective_coordination_number": 5.31, "oxygen_bond_angstrom": 2.327, "share_of_its_oxygens_on_Si": 0.42, "share_of_its_oxygens_on_Hf": 0.47}}, "Si_O_Si_bridges": 42, "oxygens_on_one_Si": 12, "O_O_bonds": 0}, "structure_from_the_learned_potentials": {"cell_angstrom": [10.5, 10.5, 29.0], "elements": "O O O O O O Si O O O O Si O Si O O O O O O Si Si O O O Si O O Si Si O O Si O O O Si Si O O O Si O Si O Si O O O O O Si Si Si O O Si Si O Si O Si O Si O O O Si O O O Si O Hf Hf O O Hf O Hf Hf O O Hf O O Hf O O O O O Hf Hf Hf O O O O O O Hf O Hf O O O Hf O Hf O Hf Hf Hf O O Hf O O O O O O Hf O O O O O O O O Hf O O O Hf Hf O O Hf Hf O O La O O O O Sm Sm O O O O O La La La Sm O Sm O O", "tags": "01110010100100101010101110010100001011001011010001100111001001001101110112221122112222222111111122212222122211122111112121111222112112212122211111111111111111111111", "positions_angstrom": [[5.513, 0.102, 5.354], [9.421, 0.771, 9.607], [9.347, 5.822, 16.299], [9.999, 6.488, 12.03], [1.048, 9.253, 6.117], [4.401, 6.578, 8.242], [4.35, 3.644, 9.492], [0.268, 1.223, 5.312], [5.843, 2.644, 13.05], [9.171, 1.807, 7.298], [7.974, 6.078, 5.184], [6.278, 2.899, 11.552], [6.774, 4.021, 6.163], [9.333, 6.546, 7.926], [8.478, 10.032, 11.686], [2.059, 8.61, 8.431], [0.937, 10.004, 13.395], [5.366, 3.629, 8.244], [9.501, 6.652, 9.518], [2.837, 3.448, 8.804], [5.106, 7.669, 9.177], [8.251, 4.642, 5.963], [4.304, 5.014, 10.396], [8.921, 2.752, 16.344], [4.254, 4.679, 18.242], [6.03, 10.327, 8.368], [4.247, 4.987, 6.2], [6.684, 0.117, 9.803], [10.263, 1.562, 8.451], [2.367, 8.67, 10.027], [8.074, 7.434, 7.371], [4.642, 2.486, 5.945], [9.298, 1.867, 5.678], [9.106, 3.44, 5.241], [2.763, 1.349, 12.879], [2.879, 0.58, 5.852], [8.08, 0.603, 10.573], [0.355, 5.724, 16.768], [4.71, 0.629, 7.827], [7.489, 8.835, 5.257], [6.974, 5.514, 14.462], [4.408, 0.924, 6.237], [1.221, 7.725, 10.71], [1.742, 2.647, 12.851], [7.22, 0.104, 7.314], [5.577, 5.725, 11.153], [5.75, 8.758, 8.13], [9.016, 5.047, 7.352], [2.831, 7.26, 6.296], [1.629, 2.983, 11.267], [2.26, 9.974, 11.021], [1.318, 0.357, 6.233], [1.547, 7.996, 7.023], [1.5, 3.651, 9.797], [1.307, 4.879, 15.716], [1.126, 5.203, 10.084], [7.268, 7.373, 5.938], [4.265, 6.544, 6.62], [5.097, 6.494, 12.489], [5.257, 3.793, 6.632], [1.049, 0.831, 7.77], [2.576, 5.055, 14.662], [5.643, 7.14, 5.978], [7.098, 10.354, 5.702], [5.01, 2.574, 10.53], [3.942, 8.281, 10.159], [0.276, 7.023, 7.306], [2.332, 10.294, 12.639], [6.148, 6.894, 10.146], [0.27, 2.972, 9.038], [8.124, 0.929, 5.04], [0.208, 6.43, 10.59], [2.226, 1.751, 19.773], [0.47, 1.783, 23.529], [0.47, 7.038, 23.527], [5.722, 2.936, 23.951], [1.838, 9.692, 16.397], [5.764, 3.232, 18.701], [9.224, 8.188, 23.952], [9.221, 9.623, 22.423], [0.399, 0.652, 19.756], [9.296, 1.935, 19.914], [2.215, 8.186, 23.953], [7.47, 7.04, 23.532], [7.469, 0.534, 21.943], [3.969, 0.534, 21.94], [2.22, 4.372, 22.43], [5.72, 8.187, 23.96], [9.22, 5.746, 23.901], [7.471, 2.071, 18.342], [5.737, 1.81, 20.189], [9.28, 4.634, 20.251], [5.841, 8.718, 18.561], [4.122, 7.552, 13.81], [7.562, 0.678, 19.885], [9.126, 9.957, 20.374], [7.473, 3.26, 22.136], [3.97, 5.785, 21.945], [0.473, 5.777, 21.948], [7.208, 10.134, 17.981], [0.472, 3.251, 22.138], [3.969, 7.036, 23.532], [5.717, 0.496, 23.897], [2.219, 9.621, 22.422], [4.008, 9.504, 18.116], [0.47, 8.501, 22.129], [2.223, 5.744, 23.902], [5.722, 4.376, 22.426], [4.317, 1.822, 18.165], [3.933, 0.686, 19.806], [2.285, 7.028, 19.386], [5.72, 9.624, 22.428], [9.224, 4.374, 22.429], [7.616, 6.059, 19.726], [5.713, 4.586, 20.33], [0.357, 1.901, 17.885], [7.426, 1.304, 16.423], [5.805, 9.781, 20.25], [2.218, 2.933, 23.958], [4.798, 7.965, 15.58], [3.97, 3.259, 22.141], [6.048, 3.198, 16.516], [7.476, 4.635, 18.35], [3.918, 5.791, 19.872], [3.97, 4.836, 15.416], [9.219, 0.493, 23.896], [3.971, 8.508, 22.143], [0.469, 0.527, 21.944], [8.943, 0.094, 15.797], [0.388, 4.745, 18.118], [7.469, 5.786, 21.948], [3.505, 9.421, 13.428], [1.914, 8.755, 18.204], [9.22, 2.935, 23.956], [5.718, 5.745, 23.9], [9.368, 7.048, 19.481], [7.47, 1.79, 23.525], [0.473, 5.925, 19.889], [7.469, 8.508, 22.141], [2.219, 0.491, 23.894], [3.969, 1.786, 23.526], [9.238, 3.226, 18.307], [2.238, 9.767, 20.136], [5.744, 0.764, 15.464], [9.109, 8.426, 16.773], [2.784, 1.756, 15.769], [0.201, 9.654, 18.41], [2.608, 3.873, 13.538], [0.442, 2.41, 13.741], [0.438, 1.084, 15.564], [4.699, 2.699, 14.803], [7.622, 2.08, 11.124], [2.205, 4.642, 20.309], [0.87, 7.187, 17.187], [7.187, 7.356, 17.858], [9.136, 7.786, 14.464], [6.101, 5.645, 16.375], [8.995, 5.397, 13.981], [2.42, 3.086, 17.802], [9.8, 8.723, 12.706], [5.533, 7.088, 19.717], [3.853, 10.205, 15.874], [6.656, 4.527, 11.388], [2.458, 6.528, 14.02]]}, "structure_after_r2SCAN": {"cell_angstrom": [10.5, 10.5, 29.0], "elements": "O O O O O O Si O O O O Si O Si O O O O O O Si Si O O O Si O O Si Si O O Si O O O Si Si O O O Si O Si O Si O O O O O Si Si Si O O Si Si O Si O Si O Si O O O Si O O O Si O Hf Hf O O Hf O Hf Hf O O Hf O O Hf O O O O O Hf Hf Hf O O O O O O Hf O Hf O O O Hf O Hf O Hf Hf Hf O O Hf O O O O O O Hf O O O O O O O O Hf O O O Hf Hf O O Hf Hf O O La O O O O Sm Sm O O O O O La La La Sm O Sm O O", "tags": "01110010100100101010101110010100001011001011010001100111001001001101110112221122112222222111111122212222122211122111112121111222112112212122211111111111111111111111", "positions_angstrom": [[5.513, 0.102, 5.354], [9.471, 0.68, 9.567], [9.461, 4.796, 15.723], [9.987, 6.466, 12.021], [1.048, 9.253, 6.117], [4.401, 6.578, 8.242], [4.333, 3.647, 9.467], [0.268, 1.223, 5.312], [5.943, 2.103, 12.723], [9.171, 1.807, 7.298], [7.974, 6.078, 5.184], [6.322, 2.784, 11.344], [6.774, 4.021, 6.163], [9.333, 6.546, 7.926], [8.366, 10.133, 11.726], [2.059, 8.61, 8.431], [0.829, 9.671, 13.369], [5.366, 3.629, 8.244], [9.546, 6.612, 9.512], [2.837, 3.448, 8.804], [5.141, 7.65, 9.178], [8.251, 4.642, 5.963], [4.276, 4.991, 10.415], [8.926, 1.824, 16.022], [4.228, 3.667, 17.894], [6.03, 10.327, 8.368], [4.247, 4.987, 6.2], [6.687, 0.127, 9.79], [10.263, 1.562, 8.451], [2.411, 8.556, 10.006], [8.074, 7.434, 7.371], [4.642, 2.486, 5.945], [9.298, 1.867, 5.678], [9.106, 3.44, 5.241], [2.665, 1.001, 12.87], [2.879, 0.58, 5.852], [8.109, 0.61, 10.503], [0.355, 4.823, 16.454], [4.71, 0.629, 7.827], [7.489, 8.835, 5.257], [7.307, 4.204, 13.957], [4.408, 0.924, 6.237], [1.418, 7.462, 10.646], [1.736, 2.353, 12.68], [7.22, 0.104, 7.314], [5.571, 5.668, 11.161], [5.75, 8.758, 8.13], [9.016, 5.047, 7.352], [2.831, 7.26, 6.296], [1.715, 2.649, 11.102], [2.196, 9.803, 11.026], [1.318, 0.357, 6.233], [1.547, 7.996, 7.023], [1.5, 3.543, 9.777], [1.637, 4.218, 15.636], [1.043, 5.005, 10.276], [7.268, 7.373, 5.938], [4.265, 6.544, 6.62], [5.177, 6.363, 12.578], [5.257, 3.793, 6.632], [1.049, 0.831, 7.77], [2.814, 4.588, 14.551], [5.643, 7.14, 5.978], [7.098, 10.354, 5.702], [4.983, 2.514, 10.419], [4.004, 8.28, 10.153], [0.276, 7.023, 7.306], [2.244, 9.92, 12.646], [6.155, 6.844, 10.168], [0.228, 2.984, 9.003], [8.124, 0.929, 5.04], [0.229, 6.366, 10.614], [2.241, 0.703, 19.453], [0.442, 0.726, 23.129], [0.442, 5.981, 23.128], [5.695, 1.879, 23.551], [2.058, 8.543, 16.074], [5.74, 2.26, 18.294], [9.196, 7.13, 23.552], [9.193, 8.566, 22.024], [0.362, -0.304, 19.417], [9.196, 0.911, 19.651], [2.187, 7.128, 23.554], [7.442, 5.982, 23.132], [7.442, -0.523, 21.543], [3.941, -0.524, 21.541], [2.192, 3.315, 22.031], [5.693, 7.13, 23.56], [9.193, 4.688, 23.501], [7.449, 1.058, 17.96], [5.697, 0.813, 19.783], [9.284, 3.577, 19.864], [5.79, 7.666, 17.919], [4.151, 7.261, 13.967], [7.487, -0.396, 19.475], [9.08, 8.917, 19.94], [7.446, 2.203, 21.736], [3.942, 4.728, 21.546], [0.445, 4.719, 21.548], [7.123, 9.172, 17.407], [0.444, 2.194, 21.738], [3.942, 5.979, 23.132], [5.689, -0.561, 23.498], [2.191, 8.564, 22.022], [3.91, 8.615, 18.016], [0.442, 7.443, 21.729], [2.195, 4.686, 23.502], [5.694, 3.319, 22.026], [4.288, 0.796, 17.729], [3.953, -0.367, 19.444], [2.296, 6.021, 19.021], [5.692, 8.567, 22.028], [9.196, 3.317, 22.03], [7.547, 5.107, 19.392], [5.721, 3.593, 19.944], [0.291, 1.052, 17.679], [7.382, 0.431, 15.968], [5.838, 8.738, 19.762], [2.19, 1.876, 23.559], [5.029, 7.429, 15.783], [3.943, 2.202, 21.742], [6.103, 2.304, 16.169], [7.476, 3.663, 18.012], [3.922, 4.832, 19.484], [4.295, 4.38, 15.094], [9.191, -0.564, 23.496], [3.943, 7.45, 21.743], [0.442, -0.531, 21.544], [8.917, -0.741, 15.135], [0.273, 3.819, 17.761], [7.441, 4.729, 21.548], [3.426, 9.025, 13.394], [1.9, 7.797, 17.894], [9.193, 1.878, 23.556], [5.69, 4.688, 23.5], [9.302, 6.066, 19.362], [7.443, 0.733, 23.125], [0.446, 4.992, 19.514], [7.441, 7.45, 21.741], [2.191, -0.566, 23.494], [3.941, 0.729, 23.127], [9.167, 2.257, 18.131], [2.117, 8.741, 19.846], [5.748, 0.027, 14.942], [9.074, 7.615, 16.517], [2.555, 1.177, 15.567], [0.234, 8.857, 17.947], [2.718, 3.486, 13.355], [0.339, 2.295, 13.45], [0.277, 0.685, 15.248], [4.682, 2.077, 14.382], [7.761, 2.192, 10.828], [2.174, 3.628, 19.906], [0.649, 6.284, 17.066], [7.328, 6.372, 17.58], [8.617, 7.022, 14.432], [6.611, 4.692, 15.884], [9.25, 4.6, 13.353], [2.332, 2.262, 17.711], [9.278, 8.593, 13.031], [5.492, 6.101, 19.208], [3.832, 9.86, 16.016], [6.614, 4.431, 11.309], [2.582, 6.098, 14.046]]}, "notes_on_the_results": {"known_limit": "Where our DFT code holds a lanthanide's 4f shell in the core, it uses pslibrary's PAW files with an added f projector. That projector was set by agreement with VASP, so a repeat in VASP isn't wholly independent. "}, "run_times": ["melt and quench of 2 cells with the learned potential PET-MAD, 64 runs (164 atoms): 2,513 to 6,662 s each on 4 vCPUs (AMD EPYC, Intel Xeon).", "r²SCAN relaxation in our DFT code, 128 runs (164 atoms): 166 to 1,082 s each on 16 vCPUs (AMD EPYC, Intel Xeon).", "HSE06 single point in our DFT code, 4 runs (164 atoms): 564 to 1,004 s each on 16 vCPUs (AMD EPYC, Intel Xeon)."]}